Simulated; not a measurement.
{"formula": "Cs2MnSiSe4", "space_group": "Fddd", "property": "orbital make-up of the electronic states", "method": {"name": "r²SCAN+rVV10, with Löwdin's projections of the states", "program": "our DFT code", "known_error": "In our tests on 61 crystals, our DFT code and VASP agreed within 0.05 eV on a centre and 1 point on a share nine times in ten, but another choice of orbitals often changes a share by 10 to 60% of itself, and typically moves a centre by 0.1 eV, or by 0.3 for an early metal's d and 0.7 for a metal's p."}, "notes": ["Our DFT code projects the states on free atoms' orbitals, made orthogonal by Löwdin's method, and our own script averages over energy, so counts and shares are approximate.", "A shell's centre is the mean energy of the middle 80% of its filled states, over all its element's atoms, and its marks are the means around their 10% and 90% points. Its count includes its share of the bonds, so a formally empty shell has one too.", "Energies are from the valence-band top, and states are counted down to −12 eV, or −17 for Cs 5p, Si 3p and Se 4p. A shell may have gaps between its marks, so its centre is a mean and needn't be a level. Weight in a distant band can pull a mark far out, and the centre too.", "The shares of the highest filled and the lowest empty state are means over any states that are degenerate with them. Those within 0.3 eV can differ, since a flatter band nearby can outweigh that state.", "The rest of the states lies in shells that aren't named, such as most elements' outer s, or in no orbital, as between the atoms. At the lowest empty state it is so large that the named shells are a poor description. Most metals' empty p shells aren't projected on, so their neighbours' counts and shares take in part of that weight.", "The empty d shell of Cs isn't projected on, so the other atoms' shares take in part of that weight.", "These states are calculated without spin–orbit coupling, which would split Cs 5p and Se 4p.", "The remaining notes are on the crystal's structure and ground state.", "Without a U, the gap in r²SCAN+rVV10 of a compound with moments on an open d shell can be several times too narrow.", "r²SCAN+rVV10 can choose the wrong magnetic order, or give one to a crystal that really has none."], "values": {"filled_shells": {"Cs 5p": {"electrons_per_atom": 6.0, "centre_eV": -8.52, "lower_mark_eV": -8.7, "upper_mark_eV": -8.4}, "Mn 3d": {"electrons_per_atom": 5.4, "centre_eV": -2.52, "lower_mark_eV": -3.6, "upper_mark_eV": -0.6}, "Si 3p": {"electrons_per_atom": 2.3, "centre_eV": null, "lower_mark_eV": null, "upper_mark_eV": -3.4}, "Se 4p": {"electrons_per_atom": 4.8, "centre_eV": -2.25, "lower_mark_eV": -4.8, "upper_mark_eV": -0.6}}, "shares_within_0.3_eV_of_the_valence_band_top_percent": {"Se 4p": 71, "Mn 3d": 25, "the rest": 4}, "shares_within_0.3_eV_of_the_conduction_band_bottom_percent": {"Mn 3d": 51, "Se 4p": 14, "Si 3p": 3, "the rest": 31}, "shares_of_the_highest_filled_state_percent": {"Se 4p": 74, "Mn 3d": 23, "the rest": 3}, "shares_of_the_lowest_empty_state_percent": {"Mn 3d": 33, "Se 4p": 11, "the rest": 56}}, "structure": {"origin_choice": 2, "cell": {"a": 6.105, "b": 13.837, "c": 25.278}, "sites": [["Cs", "16g", 0.125, 0.125, 0.3025], ["Mn", "8a", 0.125, 0.125, 0.125], ["Si", "8b", 0.125, 0.125, 0.625], ["Se", "32h", 0.0957, 0.2808, 0.8232]], "relaxed_in": "r²SCAN+rVV10", "starting_structure": "a calculated one from the Alexandria database"}, "ground_state": {"method": "r²SCAN+rVV10", "program": "our DFT code", "energy_above_hull_meV_per_atom": 14, "magnetic_order": "antiferromagnetic"}, "notes_on_the_results": {"notes": ["Part of Si 3p lies far down, among the s bands, which pull its lower mark down to −12.7 eV, and can pull its centre too, which comes out at −6.25 eV, so neither is given as a value.", "The highest energy at which Cs 5p holds most of the states is −8.34 eV, and the next band begins 1.20 eV above that."]}, "run_times": {"this_property": ["Our DFT code, r²SCAN+rVV10 single point with density of states (32 atoms, 36 k-points, 200-point k-mesh for the density of states, spin-polarised): 8.8 min on 16 vCPUs (Intel Xeon)."]}}